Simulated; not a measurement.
{"formula": "La3BeAlS7", "space_group": "P6_3", "property": "point defect", "of": {"defect": "N on S's site", "site": ["S", "6c", 0.0785, 0.2153, 0.5527]}, "method": {"name": "HSE06 supercell at one k-point, with the atoms held where r²SCAN left them after a search in PBEsol, and corrected for its size", "program": "VASP 6.6.1, with our DFT code for the band gap and the permittivities, and pydefect 0.10.1 for the correction"}, "notes": ["Charges from +1 to −1 were calculated, in a supercell of 48 atoms whose images lie 10.2 Å apart. There, at one mean-value k-point, away from Γ, VASP relaxed twelve defect structures with PBEsol, and then, with r²SCAN, the best at each charge that the defect held. A relaxation stops, often at its first step in the second functional, once it is predicted to gain under 4 meV more in the first or 8 meV in the second, and that gain is counted. One that runs out of steps may have up to 50 meV left. The size correction (after Kumagai and Oba) uses a static permittivity of 16.6 to 19.7 by axis. Of three sites it is on the one that is lowest at a charge of −1, by 0.06 and 0.12 eV in PBEsol. Its other charges were started only there, and on another site its levels may differ.", "Only the nearest neighbours are listed, so longer bonds may be left out.", "The remaining notes are on the crystal's structure and ground state.", "The gap in r²SCAN is typically 20 to 30% too narrow, by our tests."], "caution": "Some of these results are doubtful; see the notes after them.", "structure": {"cell": {"a": 10.198, "c": 5.989}, "sites": [["La", "6c", 0.1411, 0.3916, 0], ["Be", "2b", "1/3", "2/3", 0.4126], ["Al", "2a", 0, 0, 0.2956], ["S", "2b", "1/3", "2/3", 0.7633], ["S", "6c", 0.0785, 0.2153, 0.5527], ["S", "6c", 0.1125, 0.5925, 0.2845]], "relaxed_in": "r²SCAN", "starting_structure": "a calculated one from the Materials Project"}, "values": {"host_band_gap_eV": 3.01, "stable_charges": [1, -1], "transition_levels": [{"charges": "+1/-1", "above_valence_band_eV": 1.07, "below_conduction_band_eV": 1.93}]}, "ground_state": {"method": "r²SCAN", "program": "our DFT code", "energy_above_hull_meV_per_atom": 66, "magnetic_order": "none"}, "notes_on_the_results": {"notes": ["VASP then ran HSE06 on four of the defect's structures and on the perfect cell, with the atoms held. Those are the states that were stable in r²SCAN or might become so, and the hybrid hasn't tested any other charge. The valence-band top is the perfect cell's highest level, moved by r²SCAN's step from its k-point to the true top, and the gap of 3.0 eV is HSE06's by our DFT code.", "As the Fermi level rises through the gap, the defect's charge goes from +1 to −1. (+1/−1) lies 1.07 eV above the valence-band top and 1.93 eV below the conduction-band bottom. It takes more than one electron at once (negative U), and there the charge 0 lies 0.44 eV higher.", "Counting from the valence-band top, the study from r²SCAN's energies, in the same gap, has (+1/−1) at 0.95 eV.", "At a charge of −1, it has 2 Al at 1.88 to 1.91 Å and 2 La at 2.66 to 2.70 Å, where S had 2 Al at 2.41 to 2.46 Å and 3 La at 3.05 to 3.11 Å (of which 1 La is now 3.33 Å away), and lies 0.5 Å off the site. At a charge of +1, it has 1 S at 1.82 Å, 2 Al at 1.89 Å and 1 La at 2.53 Å, where S had 2 Al at 2.41 to 2.46 Å and 3 La at 3.05 to 3.11 Å (of which 2 La are now 4.24 to 4.39 Å away), and lies 1.7 Å off the site.", "Much of the conduction-band bottom lies on La, whose 4f levels r²SCAN misplaces, so the defect's levels are less sure than usual.", "HSE06 often makes so wide a gap too narrow, by a few tenths of an eV or, in the widest, by over 2 eV, so levels may lie further from one edge or both than is given, and one just inside the true gap may be missed.", "The remaining notes are on the crystal's structure and ground state.", "The crystal lies 66 meV per atom above another structure of this formula, one from the Materials Project in space group P6_3 too but with its atoms arranged differently."], "on_the_method": {"known_error": "Only two deep acceptors' levels were checked, which were 0.06 and 0.13 eV deeper than measured."}}, "run_times": {"this_property": ["Our DFT code, r²SCAN single point (24 atoms, 36 k-points): 31 s on 4 vCPUs (Intel Xeon).", "Our DFT code, HSE06 single point with band energies (24 atoms, 36 k-points, bands at 2 k-points): 1.7 min on 32 vCPUs (AMD EPYC).", "Our DFT code, r²SCAN single point with band energies (24 atoms, 45 k-points, bands at 4 k-points): 39 s on 4 vCPUs (Intel Xeon).", "Our DFT code, r²SCAN DFPT Γ-point phonons, permittivity and Born charges with their ground state (24 atoms, 45 k-points, further k-points of its own for the field's response): 2.8 min on 16 vCPUs (Intel Xeon).", "pydefect, finite-size charge corrections, 20 runs: 2 to 3 s each on 4 vCPUs, summing to 43 s.", "Its runs, timed or not, include those on the perfect crystal, and the semilocal search for the defect's structures."]}}